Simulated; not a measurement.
{"formula": "Sn3As2Te6", "space_group": "P-3", "property": "relaxed structure and formation energy", "method": {"name": "r²SCAN+rVV10", "program": "dft"}, "notes": ["A learned potential took the relaxation's first steps, and DFT finished it. No distortion of lower symmetry was looked for, except any that an order of spins or orbitals brings, so the crystal may be unstable against one.", "The values with spin–orbit coupling rest on a further run, with no atom moved. All the others leave it out.", "The hull is built from a list of measured and predicted phases of these elements, in the same method. Most of those were relaxed by a learned potential and then loosely by DFT, which in a few left the potential's cell as it was.", "The states at the Fermi level are averaged over about 0.1 eV.", "A label such as Sn1 counts that element's sites, in the structure's order.", "The formation energy is relative to grey Sn, grey As and trigonal Te."], "structure": {"cell": {"a": 7.722, "c": 7.027}, "sites": [["Sn", "1a", 0, 0, 0], ["Sn", "2d", "1/3", "2/3", 0.4104], ["As", "2d", "1/3", "2/3", 0.9313], ["Te", "6g", 0.0688, 0.3519, 0.7325]], "relaxed_in": "r²SCAN+rVV10", "before_relaxation": {"source": "a calculated one from the Alexandria database", "space_group": "P-3", "cell": {"a": 7.764, "c": 7.248}, "sites": [["Sn", "1a", 0, 0, 0], ["Sn", "2d", "1/3", "2/3", 0.4354], ["As", "2d", "1/3", "2/3", 0.9402], ["Te", "6g", 0.0556, 0.3553, 0.7443]]}}, "values": {"formation_energy_eV_per_atom": -0.057, "energy_above_hull_meV_per_atom": 105, "cohesive_energy_eV_per_atom": 2.92, "band_gap_eV": 0.0, "states_at_fermi_level_per_eV_per_atom": 0.07, "unenhanced_sommerfeld_coefficient_mJ_per_K2_per_mol_of_atoms": 0.17, "density_g_per_cm3": 5.82, "volume_Å3_per_atom": 32.99, "magnetic_order": "none", "formation_energy_with_spin_orbit_eV_per_atom": -0.05, "band_gap_with_spin_orbit_eV": 0.0, "states_at_fermi_level_with_spin_orbit_per_eV_per_atom": 0.08, "dimensions_of_bonding": 3, "is_polar": false, "nearest_neighbours_Å": {"As–Te": 2.66, "Sn–Te": 3.12}, "neighbours": {"Sn1": "6 Te at 3.12 Å [SnTe₆ octahedron]", "Sn2": "6 Te at 3.20 Å and 1 As at 3.37 Å [1 more As at 3.66 Å]", "As": "3 Te at 2.66 Å and 1 Sn at 3.37 Å", "Te": "1 As at 2.66 Å and 3 Sn (1 at 3.12 and 2 at 3.20 Å)"}, "lowest_mixture_of_other_formulas": [{"formula": "Sn3Te4", "space_group": "R-3m", "share_of_atoms": 0.636, "formation_energy_eV_per_atom": -0.252, "structure_is_from": "Alexandria"}, {"formula": "As2Te3", "space_group": "C2/m", "share_of_atoms": 0.303, "formation_energy_eV_per_atom": -0.007, "structure_is_from": "the Materials Project"}, {"formula": "As", "share_of_atoms": 0.061}], "energy_above_that_mixture_meV_per_atom": 105}, "notes_on_the_results": {"notes": ["Another structure of this formula, one built by analogy with a form of Ge₃As₂Te₆, in space group R-3m, lies 71 meV per atom below the crystal. That structure has a formation energy of −0.128 eV per atom and 29.9 Å³ per atom, and is listed with 11 atoms in its primitive cell. On its own mesh of k-points, that structure's gap is 0.2 eV in r²SCAN+rVV10 (a full calculation, which looks between those k-points, may find it up to 1 eV narrower, or closed).", "No moments survive from a start with parallel spins.", "It has no gap, as the valence and conduction bands overlap, by at least 0.50 eV.", "With spin–orbit coupling it has no gap, as the valence and conduction bands overlap by at least 0.48 eV. Without it there is none, as they overlap by at least 0.50 eV. The two overlaps come from different k-points, so a change in them needn't all be the coupling's."], "on_the_method": {"known_error": "On compounds with a large volume per atom in our tests, it missed measured formation enthalpies by 0.06 eV per atom and volumes by 1.7% on average. Its competing phases and elements may have used any of our builds. Put on one zero, their energies agreed within 0.13 meV per atom in nine of ten, but about one magnetic run in fifty ended in another state."}}, "run_times": {"relaxation_and_ground_state": ["The learned potential PET-MAD, first guess at the structure, which DFT may not use (11 atoms): 15 s on 4 vCPUs (AMD EPYC).", "r²SCAN+rVV10 single point, 2 runs (11 atoms): 14 s (5×5×5 k-mesh, light settings) and 17 s (3×3×3 k-mesh, spin-polarised) on 4 vCPUs (AMD EPYC).", "r²SCAN+rVV10 single point, 2 runs (11 atoms): 8 s (5×5×5 k-mesh, spin-polarised, light settings) and 10 s (324 k-points) on 16 vCPUs (AMD EPYC).", "r²SCAN+rVV10 relaxation (11 atoms, 5×5×5 k-mesh, 8 steps): 16 s on 16 vCPUs (AMD EPYC).", "r²SCAN+rVV10 single point with band energies, 2 runs (11 atoms, 150 k-points): 8 s (bands at 41 k-points) and 14 s (bands at 134 k-points) on 16 vCPUs (AMD EPYC).", "r²SCAN+rVV10 single point with density of states (11 atoms, 4×4×4 k-mesh, 8×8×8 k-mesh for the density of states): 14 s on 16 vCPUs (AMD EPYC).", "r²SCAN+rVV10+SOC single point with density of states (11 atoms, 4×4×4 k-mesh, 8×8×8 k-mesh for the density of states): 33 s on 16 vCPUs (AMD EPYC).", "r²SCAN+rVV10+SOC single point with band energies (11 atoms, 4×4×4 k-mesh, bands at 9 k-points): 19 s on 16 vCPUs (Intel Xeon).", "Together these used 36 vCPU-minutes."]}}